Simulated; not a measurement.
{"formula": "BeGeP2", "space_group": "I-42d", "property": "point defect", "of": {"defect": "interstitial P"}, "method": {"name": "HSE06 supercell at one k-point, with the atoms held where r²SCAN left them after a search in PBEsol, and corrected for its size", "program": "VASP 6.6.1, with our DFT code for the band gap and the permittivities, our DFT code for the step to the valence-band top, and pydefect 0.10.1 for the correction", "known_error": "This sort of defect wasn't checked systematically, but donors' levels deeper than 0.1 eV were 0.3 eV from measured ones on average, and anion vacancies' 0.5 eV. Any check of this hybrid's levels against measurement, here or in the notes, used r²SCAN's step from the supercell's highest filled level to the valence-band top. None was repeated with the hybrid's own step, which is used here. That step is calculated in our DFT code, and is taken to be the same in VASP."}, "notes": ["Charges from +3 to −3 were calculated, in a supercell of 48 atoms whose images lie 9.7 Å apart. There, at one mean-value k-point, away from Γ, VASP relaxed 24 defect structures with PBEsol, and then, with r²SCAN, the best at each charge that the defect held. A relaxation stops, often at its first step in the second functional, once it is predicted to gain under 4 meV more in the first or 8 meV in the second, and that gain is counted. One that runs out of steps may have up to 50 meV left. The size correction (after Kumagai and Oba) uses a static permittivity of 10.6 to 10.9 by axis.", "Each charge's spin was chosen in PBEsol, at a k-point that splits degenerate levels, so a higher one may be the true one. Only its likeliest places were calculated, so a lower one may have been missed. Only the nearest neighbours are listed, so longer bonds may be left out.", "The remaining notes are on the crystal's structure and ground state.", "The gap in r²SCAN is typically 20 to 30% too narrow, by our tests."], "caution": "Some of these results are doubtful; see the notes after them.", "values": {"host_band_gap_eV": 1.62, "stable_charges": [1, 0, -1], "transition_levels": [{"charges": "+1/0", "above_valence_band_eV": 0.91, "below_conduction_band_eV": 0.71}, {"charges": "0/-1", "above_valence_band_eV": 1.0, "below_conduction_band_eV": 0.62}]}, "structure": {"cell": {"a": 5.185, "c": 10.399}, "sites": [["Be", "4a", 0, 0, 0], ["Ge", "4b", 0, 0, 0.5], ["P", "8d", 0.2245, 0.25, 0.125]], "relaxed_in": "r²SCAN", "starting_structure": "a calculated one from the Materials Project"}, "ground_state": {"method": "r²SCAN", "program": "our DFT code", "energy_above_hull_meV_per_atom": 0, "magnetic_order": "none"}, "notes_on_the_results": {"notes": ["VASP then ran HSE06 on three of the defect's structures and on the perfect cell, with the atoms held. Those are the states that were stable in r²SCAN or might become so, and the hybrid hasn't tested any other charge. The valence-band top is the perfect cell's highest level, moved by HSE06's own step from its k-point to the true top, and the gap of 1.6 eV is HSE06's by our DFT code. The step from the perfect cell's highest filled level to the valence-band top is 0.63 eV, by two HSE06 runs in our DFT code on r²SCAN's structures: the perfect supercell at its one k-point, and the crystal's own cell on a k-mesh. Having only one k-point shifts that level, usually downwards through the exact exchange, and counting the step from it cancels that error.", "As the Fermi level rises through the gap, the defect's charge goes from +1 to 0, then −1. (+1/0) lies 0.91 eV above the valence-band top and 0.71 eV below the conduction-band bottom. (0/−1) lies 1.00 eV above the valence-band top and 0.62 eV below the conduction-band bottom.", "Counting from the valence-band top, the study from r²SCAN's energies, in the same gap, has (+1/0) at 0.92 eV; (0/−1) at 1.02 eV.", "At a charge of −1, it has 1 P at 2.10 Å, 1 Ge at 2.18 Å and 1 Be at 2.23 Å, and one P atom has moved 0.8 Å away from it. At a charge of 0, with one unpaired electron and 38% of the atoms' spin on one P, it has 1 P at 2.08 Å, 1 Ge at 2.21 Å and 1 Be at 2.31 Å, and one P atom has moved 0.7 Å away from it. At a charge of +1, it has 1 Be at 2.00 Å and 2 P at 2.12 to 2.18 Å, and one Be atom has moved 0.8 Å away from it.", "The charge 0 is stable by only 0.04 eV, which is within this method's error, so it may not be stable at all."]}, "run_times": {"this_property": ["Our DFT code, r²SCAN single point (8 atoms, 75 k-points): 6 s on 4 vCPUs (AMD EPYC).", "Our DFT code, HSE06 single point with band energies (8 atoms, 147 k-points, bands at 1 k-point): 7.2 min on 16 vCPUs (AMD EPYC).", "Our DFT code, r²SCAN single point with band energies (8 atoms, 147 k-points, bands at 4 k-points): 7 s on 4 vCPUs (AMD EPYC).", "Our DFT code, r²SCAN DFPT Γ-point phonons, permittivity and Born charges with their ground state (8 atoms, 147 k-points, further k-points of its own for the field's response): 70 s on 4 vCPUs (Intel Xeon Platinum 8488C).", "pydefect, finite-size charge corrections, 29 runs: 2 to 3 s each on 4 vCPUs (AMD EPYC), summing to 69 s.", "Our DFT code, HSE06 single point of the perfect supercell for the step to the valence-band top (48 atoms, 1 k-point): 12 s on 16 vCPUs (Intel Xeon).", "Our DFT code, HSE06 single point with band edges for the step to the valence-band top (8 atoms, 180 k-points): 16 s on 16 vCPUs (Intel Xeon).", "Its runs, timed or not, include those on the perfect crystal, and the semilocal search for the defect's structures."]}}